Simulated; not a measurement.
{"formula": "GdAgSi", "space_group": "P-62m", "property": "magnetic ground state among collinear orders", "method": {"name": "r²SCAN", "program": "dft", "known_error": "On compounds whose moments are Gd's in our tests, it told rightly whether a magnet has a net moment or is an antiferromagnet in 74 of 88, and gave a net moment to 14 of the 68 antiferromagnets. Its competing phases and elements may have used one too. Put on one zero, their energies agreed within 0.13 meV per atom in nine of ten, but about one magnetic run in fifty ended in another state."}, "notes": ["The moments are spins alone, and a site's is that within a sphere whose radius is about 0.4 of its atom's shortest bond.", "A label such as Si2 counts that element's sites, in the structure's order.", "r²SCAN can choose the wrong magnetic order in a metal."], "caution": "Some of these results are doubtful; see the notes after them.", "structure": {"cell": {"a": 7.087, "c": 4.226}, "sites": [["Gd", "3f", 0.4173, 0, 0], ["Ag", "3g", 0.7512, 0, 0.5], ["Si", "1a", 0, 0, 0], ["Si", "2d", "1/3", "2/3", 0.5]], "relaxed_in": "r²SCAN", "starting_structure": "a calculated one from the Materials Project"}, "values": {"magnetic_order": "antiferromagnetic", "kind_of_order_is_decided_in_this_method": false, "net_moment_μB_per_formula_unit": 0.0, "site_moments_μB": {"Gd": [7.09, -7.09], "Si2": [0.08, -0.08, 0.03, -0.03]}, "list_of_orders": [{"order": "the ground state's order (spins opposed in 1/3 of the Gd–Gd pairs at 3.69 Å, none at 4.23 Å and 2/3 at 5.12 Å)", "energy_meV_per_magnetic_atom": -10.3}, {"order": "spins opposed in 2/3 of the Gd–Gd pairs at 3.69 Å, none at 4.23 Å and 2/3 at 5.12 Å", "energy_meV_per_magnetic_atom": -8.0}, {"order": "spins opposed in 2/3 of the Gd–Gd pairs at 3.69 Å, none at 4.23 Å and none at 5.12 Å", "energy_meV_per_magnetic_atom": -6.1}, {"order": "spins opposed in 1/3 of the Gd–Gd pairs at 3.69 Å, all at 4.23 Å and 2/3 at 5.12 Å", "energy_meV_per_magnetic_atom": -3.2}, {"order": "parallel spins", "energy_meV_per_magnetic_atom": 0}]}, "measured": ["The measured magnetic order is antiferromagnetic, by magnetometry, on a polycrystal, at low temperature (Baran et al., Journal of Magnetism and Magnetic Materials, 2000).", "A real order can be non-collinear, or repeat over a longer distance than any of the few arrangements that are calculated."], "ground_state": {"method": "r²SCAN", "program": "dft", "energy_above_hull_meV_per_atom": 0}, "notes_on_the_results": {"notes": ["By their coarse meshes of k-points, the list's energies can be several meV off.", "Learned potentials relaxed some other structures of this formula and put them higher, and DFT didn't calculate them, so one may still be lower.", "The magnetic order is undecided, since the lowest states are too close to rank with confidence. One of them has a net moment of 2.4 μB per formula unit, and the values are for another. Spins are opposed in 1/3 of the Gd–Gd pairs at 3.69 Å and in none at 4.23 Å. The spins form (100) layers 1.0 to 2.6 Å apart, three up and three down.", "This is the lowest state found from nine collinear starts. The list's distances and energies, per Gd, are from rougher runs with fewer k-points, on the structure relaxed from parallel spins. With the full k-points, and relaxed only where that promised a gain, this state lies 11.0 meV per Gd below parallel spins. Relaxing this order promised next to no gain, so its structure is the one to which the parallel start relaxed. The list leaves out further states, from −2.3 up."]}}